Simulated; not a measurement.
{"formula": "Sc4AsS3", "space_group": "I4/mmm", "property": "surface energy and work function", "of": {"face": "(1 0 0)", "termination": "Sc4AsS3, with Sc4AsS3 at 2.64 Å beneath it as cut"}, "method": {"name": "r²SCAN on a slab", "program": "dft", "known_error": "In our r²SCAN tests, work functions were 0.2 eV too low on average and up to 0.7 (37 faces of 16 crystals), and five elements' mean surface energies within 21% of measurement; compounds' are untested."}, "notes": ["The surface stress is rough: in our test on one face of a metal, it went from 0.8 to 1.9 N/m with the mesh and the thickness.", "The cut breaks 10.8 Sc–S (2.64 Å) and 3.6 Sc–As (2.64 Å) bonds per nm², for the two new faces together.", "The slab is bare and stoichiometric. A learned potential (PET-OMat) chose its cut and starting positions, from which r²SCAN relaxed it. A reconstruction may have been missed, and no other thickness was tried."], "structure": {"cell": {"a": 5.285, "c": 10.554}, "sites": [["Sc", "4c", 0, 0.5, 0], ["Sc", "4e", 0, 0, 0.2508], ["As", "2a", 0, 0, 0], ["S", "2b", 0, 0, 0.5], ["S", "4d", 0, 0.5, 0.25]], "relaxed_in": "r²SCAN", "starting_structure": "a calculated one from the Alexandria database", "slab": {"atoms": 32, "thickness_A": 10.6, "surface_cell": {"a": 5.28, "b": 10.55, "gamma": 90.0}}}, "values": {"surface_energy_J_per_m2": 0.64, "work_function_eV": 2.95, "tensile_surface_stress_averaged_over_directions_N_per_m": 1.8, "outer_atoms_move_out_from_slab_middle_A": {"Sc": -0.2, "As": 0.29, "S": 0.05}}, "ground_state": {"method": "r²SCAN", "program": "dft", "energy_above_hull_meV_per_atom": 9, "magnetic_order": "none"}, "run_times": {"this_property": ["The learned potential PET-OMat, first guess at the structure, which DFT may not use (8 atoms): 11 s on 4 vCPUs (AMD EPYC).", "The learned potential PET-OMat, screening and relaxations of candidate slabs, 3 runs (at most 112 atoms): from 26 s (1 face) to 2.0 min (13 faces) on 16 vCPUs (AMD EPYC), summing to 3.1 min.", "r²SCAN relaxation in a fixed cell, 4 runs (cell with vacuum): from 17 s (24 atoms, 49 k-points, 4 steps) to 42 s (48 atoms, 28 k-points, 5 steps) on 16 vCPUs, summing to 2.0 min.", "r²SCAN single point, 6 runs: from 22 s (24 atoms, 121 k-points, cell with vacuum) to 68 s (48 atoms, 55 k-points, cell with vacuum) on 16 vCPUs (AMD EPYC), summing to 3.8 min.", "r²SCAN single point, 2 runs (8 atoms): 37 s (1,573 k-points) and 46 s (1,694 k-points) on 4 vCPUs (AMD EPYC).", "Together these used 2.5 vCPU-hours.", "These runs were for 4 cuts of its faces together."]}}